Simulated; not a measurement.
{"fragment": "cyclo[C(CHC)CCHCHCH]", "formula": "C7H4", "face": "Ir(111)", "about": "Part of a network of reactions for the thermal atomic layer deposition of Ir on itself. The slab was cut from the crystal at rev-vdW-DF2's lattice (a = 3.859 Å), and is 11.1 Å thick, with its lowest 67% of atoms held. In rev-vdW-DF2's tests of this slab with Cl, CO and an adatom, a finer k-mesh than the energies' moved an energy of adsorption by up to 0.02 eV (1.0%), a wider cell (where the site was the same) by 0.05 eV (2.3%), and more held layers by 0.06 eV (2.9%), where the percentages are of those energies' mean size.", "method": "Plane-wave PAW DFT. rev-vdW-DF2 made the structures and vibrations, from starts that learned potentials proposed, and r²SCAN+rVV10, optB88-vdW and RPBE are single points on those structures. optB88-vdW is close kin to rev-vdW-DF2, so their agreement shows little, and RPBE has no dispersion, so it binds large fragments too weakly. A star marks what is adsorbed. Each fragment is alone in its cell on a clean face, where a film that grows is crowded and rough. Energies are electronic, with no zero-point energy unless they say so. The slab is Ir96, with its lowest 64 atoms held, in a cell of 1.03 nm² by 30 Å, with a dipole correction. Its k-mesh is 2×2 shifted for structures and 3×3 shifted for energies, which are extrapolated from a Gaussian smearing of 0.2 eV. Each energy had a search for lower electronic states. rev-vdW-DF2's also tested for a magnet, and the other methods have spin only where it found one. Free molecules and solids were relaxed in rev-vdW-DF2 too, in cells and meshes of their own, and each method has one cutoff for them and the slab. Atoms count as bonded within 1.22 times the sum of their covalent radii plus 0.1 Å, and hollows of different stacking aren't told apart. Wavenumbers are with the slab held still, so by the reduced mass the stretch of a bond to one of its atoms is too low, by up to about half where that atom is much the lighter.", "search": "The learned potential PET-MAD relaxed 112 starts, which were made by docking it at random sites. It then tried 96 changes to the lowest. Another learned potential relaxed 144 more starts. DFT relaxed 5 of the proposed structures.", "known_errors": ["Against 9 binding energies of H, O and small molecules on Ru, Rh and Ir, derived from measurements, the mean absolute error was 0.33 eV (29% of the mean size) in rev-vdW-DF2, 0.49 (43%) in r²SCAN+rVV10, 0.33 (29%) in optB88-vdW and 0.29 (25%) in RPBE. In rev-vdW-DF2, all of them were too strong. RPBE's error is mostly that of NH₃ and two alkanes, which it binds too weakly or not at all. In rev-vdW-DF2, 7 differences between them of over 0.2 eV (0.61 on average) were 25% off, and 100% had the right sign. So rev-vdW-DF2 missed our pass mark (0.2 eV and 25%, with differences under 50% off and 85% right in sign). Trends between faces are barely tested. No measured case had a halogen, a precursor or a large ligand, or was on Mo or a compound.", "A random 75 early fragments were searched again, about three times as hard and from another seed. In rev-vdW-DF2 that found a state over 0.1 eV lower (3% of a mean formation energy) in 6 of them, by at most 0.8 eV. The larger ones among them had had about 50 to 65 starts on PET-MAD, where later ones have 112."], "first_starts_that_became_something_else_on_PET-MAD": {"cyclo[C(CCH)CCHCHCH]*": 3, "cyclo[C(CHC)CCHCCH]* + H*": 2, "[C]1[CH][C]2[CH][CH][CH][C]12*": 1, "cyclo[C(C)C(CH)CHCHCH]*": 1, "others": 4}, "formation_energy_eV": {"reaction": "7 CH4(g) → cyclo[C(CHC)CCHCHCH]* + 12 H2(g)", "rev-vdW-DF2": 7.14, "r²SCAN+rVV10": 7.86, "optB88-vdW": 7.44, "RPBE": 9.74, "range": "2.60 eV, 32% of their mean size (0.72 eV without RPBE)", "signs": "agree"}, "in_rev-vdW-DF2": {"bonded": "C to 3 Ir; C to 1 Ir (×5); C to 2 Ir", "bonds_to_the_slab_Å": {"C1–Ir(s)": [1.99, 2.06, 2.09], "C2–Ir(s)": [2.18], "C4–Ir(s)": [2.14], "C5–Ir(s)": [2.02, 2.33], "C6–Ir(s)": [2.11], "C8–Ir(s)": [2.26], "C10–Ir(s)": [2.25]}, "own_bonds_Å": {"C1–C2": 1.45, "C2–C4": 1.51, "C4–C5": 1.48, "C5–C6": 1.5, "C6–C8": 1.52, "C4–C10": 1.45, "C8–C10": 1.49}, "bader_charge_e": -0.68, "bader_charges_e": {"C1": -0.38, "C2": -0.05, "C4": -0.08, "C5": -0.2, "C6": -0.09, "C8": -0.08, "C10": -0.08}, "work_function_eV": {"clean": 5.75, "with_it": 4.77}, "d_band_centre_of_the_bonded_atoms_when_clean_eV": -2.13, "largest_move_of_a_slab_atom_Å": 0.21, "wavenumbers_cm-1": "198 217 275 338 422 432 463 504 526 537 592 616 692 738 816 834 868 885 890 909 960 1010 1117 1130 1169 1183 1234 1263 1318 3009 3023 3038 3077", "poses_and_their_eV_above_it_on_the_structures_mesh": [["C to 3 Ir; C to 1 Ir (×5); C to 2 Ir", 0.0], ["C to 3 Ir; C to 1 Ir (×5); C to 2 Ir", 0.09], ["C to 3 Ir; C to 1 Ir (×3); C to 2 Ir", 0.15], ["C to 3 Ir; C to 1 Ir (×3); C to 2 Ir", 0.38], ["C to 3 Ir; C to 1 Ir", 0.81]], "structure_Å": "C1 0.00 0.00 1.30; C2 0.36 1.18 2.06; H3 -0.32 1.59 2.82; C4 1.78 1.69 2.05; C5 2.10 3.09 1.69; C6 3.54 3.36 2.00; H7 3.79 4.16 2.70; C8 4.20 2.00 2.17; H9 4.99 1.88 2.91; C10 3.06 1.04 2.20; H11 3.18 0.00 2.52; Ir(s) -1.55 -0.79 0.18; Ir(s) 1.24 -0.89 0.03; Ir(s) -0.25 1.63 0.01; Ir(s) 2.52 1.47 0.06; Ir(s) 1.16 3.99 0.14; Ir(s) 3.93 3.97 0.02; Ir(s) 5.24 1.60 0.21"}, "run_times": ["a search for a fragment's poses with the learned potential PET-MAD (107 atoms): 743 s on 16 vCPUs (AMD EPYC).", "relaxations with a learned potential, and not DFT (107 atoms): 26 s on one shared H100.", "rev-vdW-DF2 relaxation of a slab, 6 runs (96 to 107 atoms): 58 to 215 s each on 16 vCPUs (AMD EPYC).", "rev-vdW-DF2 single point on a slab, with a search for lower electronic states, 3 runs (96 to 107 atoms): 37 to 613 s each on 16 vCPUs (AMD EPYC).", "r²SCAN+rVV10 single point on a slab, with a search for lower electronic states, 2 runs (96 to 107 atoms): 276 to 345 s each on 16 vCPUs (AMD EPYC).", "optB88-vdW single point on a slab, with a search for lower electronic states, 2 runs (96 to 107 atoms): 70 to 112 s each on 16 vCPUs (AMD EPYC).", "RPBE single point on a slab, with a search for lower electronic states, 2 runs (96 to 107 atoms): 52 to 111 s each on 16 vCPUs (AMD EPYC).", "rev-vdW-DF2 force constants of an adsorbate by finite differences in the DFT code, 2 runs (107 atoms): 1,029 to 1,060 s each on 16 vCPUs (AMD EPYC)."]}